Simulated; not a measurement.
{"formula": "CuWO4", "space_group": "P-1", "property": "the elastic constants, and the bulk, shear and Young's moduli", "method": {"name": "small strains, starting from the crystal as relaxed in BLYP", "program": "our DFT code", "run_in": "BLYP", "as_run": ["Our DFT code strained the relaxed crystal, in BLYP."], "by_quantity": ["bulk modulus: BLYP, Hill's mean"], "in_general": "The cell is strained slightly along each independent direction, its atoms are relaxed, and the elastic constants are read from the stresses, in the ground state's own method and magnetic order. The moduli are Hill's means for a dense polycrystal at 0 K. They say how a perfect crystal gives at first, and nothing of when it yields or breaks. Our DFT code, VASP or ABINIT gives the forces and stresses, and our own scripts fit the constants to them. Outside our DFT code they also relax the atoms, and they correct VASP's stress for its cutoff."}, "notes": ["Our DFT code strained the relaxed crystal, in BLYP."], "caution": "Some of these results are doubtful; see the notes after them.", "structure": {"cell": {"a": 5.062, "b": 4.98, "c": 6.385, "alpha": 85.14, "beta": 75.23, "gamma": 83.32}, "sites": [["Cu", "2i", 0.0089, 0.2535, 0.3469], ["W", "2i", 0.4763, 0.2642, 0.8382], ["O", "2i", 0.2289, 0.8979, 0.3763], ["O", "2i", 0.2663, 0.4502, 0.6783], ["O", "2i", 0.2914, 0.9702, 0.9324], ["O", "2i", 0.2944, 0.4321, 0.1275]], "relaxed_in": "BLYP", "starting_structure": "a measured one from the Crystallography Open Database"}, "values": {"bulk_modulus_in_GPa": 59, "shear_modulus_in_GPa": 32, "Young's_modulus_in_GPa": 82}, "notes_on_the_results": {"notes": ["Elastic constants in GPa (atoms relaxed under strains of about 1%, x along a and y in the plane of a and b): C₁₁ = 120, C₁₂ = 75.3, C₁₃ = 69.8, C₂₂ = 204, C₂₃ = 75.6, C₃₃ = 140, C₄₄ = 57.8, C₅₅ = 43.2, C₆₆ = 55.1, C₁₄ = −6.8, C₁₅ = −48.2, C₁₆ = −38.9, C₂₄ = −22.8, C₂₅ = −12.6, C₂₆ = −45.9, C₃₄ = −36.6, C₃₅ = −51.6, C₃₆ = −14.2, C₄₅ = −0.6, C₄₆ = 0.9, C₅₆ = −2.7.", "A polycrystal, by Hill's mean: bulk modulus 58.5 GPa, shear modulus 32.2 GPa, Young's modulus 81.7 GPa, Poisson's ratio 0.27. The crystal is so anisotropic that the mean is only a rough guide, since Reuss's and Voigt's bounds put the bulk modulus between 16.5 and 101 GPa and the shear modulus between 17.0 and 47.4 GPa."]}, "run_times": {"this_calculation": ["Our DFT code, BLYP relaxation in a fixed cell for the elastic constants, 13 runs (24 atoms, 180 k-points, spin-polarised): from 50 s (5 steps) to 3.9 min (6 steps) on 16 vCPUs, summing to 17 min."]}}